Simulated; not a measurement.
{"formula": "BaAl2GeO6", "space_group": "C2/c", "property": "effective masses", "method": {"name": "r²SCAN without spin–orbit coupling or phonons, as the bare bands' conductivity masses, averaged over each edge's carriers at 300 K", "program": "The DFT code and BoltzTraP2 26.3.1", "known_error": "In our tests against HSE06 with spin–orbit coupling, r²SCAN's mean masses were 8% off for the electrons of 12 semiconductors and 13% off for the holes of nine, which were mostly too light."}, "notes": ["A carrier's mass is the harmonic mean over directions.", "The distance to the next band is the least at one k-point, among the states within 0.1 eV of the edge.", "Coordinates of k are in the reciprocal axes of the conventional cell.", "The remaining notes are on the crystal's structure and ground state.", "The gap in r²SCAN is typically 20 to 30% too narrow, by our tests."], "values": {"electron_mass_mₑ": 0.44, "electron_masses_by_direction_mₑ": {"at 10° from the normal to the bc plane": 0.42, "across that direction": 0.44}, "electron_density_of_states_mass_mₑ": 0.43, "effective_density_of_conduction_states_at_300_K_per_cm3": 7.1e+18, "conduction_bottom_at": "Γ", "distance_to_the_next_conduction_band_eV": 1.97, "hole_mass_mₑ": 2.5, "hole_masses_by_direction_mₑ": {"along b": 1.8, "at 5° from a": 3.1, "at 5° from the normal to the ab plane": 3.1}, "hole_density_of_states_mass_mₑ": 2.3, "effective_density_of_valence_states_at_300_K_per_cm3": 8.6e+19, "valence_top_at": "zone-boundary point k = (0, 1, 0)", "distance_to_the_next_valence_band_eV": 0.16}, "structure": {"cell": {"a": 8.97, "b": 11.464, "c": 5.766, "beta": 108.39}, "sites": [["Ba", "4e", 0, 0.1568, 0.25], ["Al", "8f", 0.2409, 0.4242, 0.1517], ["Ge", "4e", 0, 0.7031, 0.25], ["O", "8f", 0.0478, 0.3709, 0.026], ["O", "8f", 0.1532, 0.2056, 0.7321], ["O", "8f", 0.2019, 0.0135, 0.0861]], "relaxed_in": "r²SCAN", "starting_structure": "a calculated one from the Alexandria database"}, "ground_state": {"method": "r²SCAN", "program": "dft", "energy_above_hull_meV_per_atom": 54, "magnetic_order": "none"}, "run_times": {"this_property": ["r²SCAN single point with band energies, 6 runs (20 atoms, 36 k-points): from 11 s (bands at 41 k-points) to 26 s (bands at 320 k-points) on 16 vCPUs (AMD EPYC), summing to 1.7 min.", "BoltzTraP2, band interpolation and Boltzmann transport (20 atoms, 7 bands, 563 irreducible k-points): 28 s on 4 vCPUs (AMD EPYC).", "Together these used 29 vCPU-minutes."]}}